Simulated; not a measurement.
{"formula": "Ca7SCl12", "space_group": "R-3", "property": "relaxed structure and formation energy", "method": {"name": "r²SCAN+rVV10", "program": "dft"}, "notes": ["A learned potential took the relaxation's first steps, and DFT finished it. No distortion of lower symmetry was looked for, except any that an order of spins or orbitals brings, so the crystal may be unstable against one.", "The hull is built from a list of measured and predicted phases of these elements, in the same method. Most of those were relaxed by a learned potential and then loosely by DFT, which in a few left the potential's cell as it was.", "A label such as Ca1 counts that element's sites, in the structure's order.", "The formation energy is relative to fcc Ca, orthorhombic S₈ and Cl₂ molecules.", "Our list of phases has no other structure of this formula, so none was compared.", "The gap of a halide in r²SCAN+rVV10 is typically 25 to 35% too narrow, by our tests."], "values": {"formation_energy_eV_per_atom": -2.735, "energy_above_hull_meV_per_atom": 41, "cohesive_energy_eV_per_atom": 4.45, "band_gap_eV": 5.18, "gap_is_direct": false, "least_direct_gap_eV": 5.2, "density_g_per_cm3": 2.16, "volume_Å3_per_atom": 28.41, "magnetic_order": "none", "dimensions_of_bonding": 3, "is_polar": false, "nearest_neighbours_Å": {"Ca–Cl": 2.71, "Ca–S": 2.87}, "neighbours": {"Ca1": "6 Cl at 2.73 Å [CaCl₆ octahedron, angles 86 to 94°]", "Ca2": "5 Cl (3 at 2.71, 1 at 2.74 and 1 at 2.77 Å) and 1 S at 2.87 Å [CaCl₅S octahedron, angles 85 to 99°]", "S": "6 Ca at 2.87 Å", "Cl1": "3 Ca (2 at 2.71 and 1 at 2.74 Å)", "Cl2": "3 Ca (1 at 2.71, 1 at 2.73 and 1 at 2.77 Å)"}, "shortest_distances_of_other_pairs_Å": {"Ca–Ca": 3.99}, "lowest_mixture_of_other_formulas": [{"formula": "CaCl2", "space_group": "Pbca", "share_of_atoms": 0.9, "formation_energy_eV_per_atom": -2.808, "structure_is_by_analogy": true}, {"formula": "CaS", "space_group": "Fm-3m", "share_of_atoms": 0.1, "formation_energy_eV_per_atom": -2.485, "structure_is_from": "the Materials Project"}], "energy_above_that_mixture_meV_per_atom": 41}, "structure": {"cell": {"a": 14.154, "c": 9.823}, "sites": [["Ca", "3a", 0, 0, 0], ["Ca", "18f", 0.0398, 0.1816, 0.3314], ["S", "3b", 0, 0, 0.5], ["Cl", "18f", 0.0304, 0.584, 0.1559], ["Cl", "18f", 0.0394, 0.167, 0.8281]], "relaxed_in": "r²SCAN+rVV10", "before_relaxation": {"source": "a calculated one from the Alexandria database", "space_group": "R-3", "cell": {"a": 14.449, "c": 9.975}, "sites": [["Ca", "3a", 0, 0, 0], ["Ca", "18f", 0.0393, 0.1813, 0.3333], ["S", "3b", 0, 0, 0.5], ["Cl", "18f", 0.0311, 0.5823, 0.1538], ["Cl", "18f", 0.0383, 0.1626, 0.8251]]}}, "notes_on_the_results": {"notes": ["Through its 6 Cl, Ca1 shares edges with 6 Ca. Through its 1 S and 5 Cl, Ca2 shares edges with 6 Ca, and corners with 3 Ca (Ca–Cl/S–Ca 170 to 180°).", "The CaCl₂ in the mixture lies 10 meV per atom below a measured form, which is in space group Pnnm (COD 1011280).", "The relaxed crystal is itself among the listed phases, one from Alexandria.", "No moments survive from a start with parallel spins.", "The band gap is indirect, from Γ to the zone-boundary point k = (0.5, 0.5, 0). The least direct gap lies at the zone-boundary point k = (0.5, 0.5, 0). Here k is in the reciprocal axes of the conventional cell."], "on_the_method": {"known_error": "On compounds with a large volume per atom in our tests, it missed measured formation enthalpies by 0.06 eV per atom and volumes by 1.7% on average. Its competing phases and elements may have used any of our builds. Put on one zero, their energies agreed within 0.13 meV per atom in nine of ten, but about one magnetic run in fifty ended in another state."}}, "run_times": {"relaxation_and_ground_state": ["The learned potential PET-MAD, first guess at the structure, which DFT may not use (20 atoms): 17 s on 4 vCPUs (AMD EPYC).", "r²SCAN+rVV10 single point, 2 runs (20 atoms): 4 s (3×3×3 k-mesh, spin-polarised) and 8 s (80 k-points) on 16 vCPUs.", "r²SCAN+rVV10 relaxation (20 atoms, 3×3×3 k-mesh, 5 steps): 6 s on 16 vCPUs (AMD EPYC).", "r²SCAN+rVV10 single point with band energies, 2 runs (20 atoms, 3×3×3 k-mesh): 7 s (bands at 32 k-points) and 12 s (bands at 47 k-points) on 16 vCPUs (AMD EPYC).", "Together these used 11 vCPU-minutes."]}}